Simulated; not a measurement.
{"formula": "Fr2NaAcBr6", "space_group": "Fm-3m", "property": "relaxed structure and formation energy", "method": {"name": "r²SCAN+rVV10", "program": "dft", "known_error": "On compounds with a large volume per atom in our tests, it missed measured formation enthalpies by 0.06 eV per atom and volumes by 1.7% on average."}, "notes": ["A learned potential took the relaxation's first steps, and DFT finished it. No distortion of lower symmetry was looked for, except any that an order of spins or orbitals brings, so the crystal may be unstable against one.", "The values with spin–orbit coupling rest on a further run, with no atom moved. All the others leave it out.", "The hull is built from a list of measured and predicted phases of these elements, in the same method. Most of those were relaxed by a learned potential and then loosely by DFT, which in a few left the potential's cell as it was.", "Our list of phases has no other structure of this formula, so none was compared.", "Nearly all the compounds of Fr from which the hull is built are copies of like elements' compounds, so a missing competing phase is likelier than usual.", "The gap of a halide in r²SCAN+rVV10 is typically 25 to 35% too narrow, by our tests."], "values": {"formation_energy_eV_per_atom": -2.099, "energy_above_hull_meV_per_atom": 33, "band_gap_eV": 4.73, "gap_is_direct": true, "least_direct_gap_eV": 4.73, "density_g_per_cm3": 4.93, "volume_Å3_per_atom": 39.62, "magnetic_order": "none", "formation_energy_with_spin_orbit_eV_per_atom": -2.094, "band_gap_with_spin_orbit_eV": 4.64, "least_direct_gap_with_spin_orbit_eV": 4.64, "dimensions_of_bonding": 3, "is_polar": false, "nearest_neighbours_Å": {"Na–Br": 2.84, "Ac–Br": 2.99, "Fr–Br": 4.12}, "neighbours": {"Fr": "12 Br at 4.12 Å [FrBr₁₂ cuboctahedron]", "Na": "6 Br at 2.84 Å [NaBr₆ octahedron]", "Ac": "6 Br at 2.99 Å [AcBr₆ octahedron]", "Br": "1 Na at 2.84 Å, 1 Ac at 2.99 Å and 4 Fr at 4.12 Å"}, "lowest_mixture_of_other_formulas": [{"formula": "Fr2AcBr5", "space_group": "Pnma", "share_of_atoms": 0.8, "formation_energy_eV_per_atom": -2.214, "structure_is_by_analogy": true}, {"formula": "NaBr", "space_group": "Fm-3m", "share_of_atoms": 0.2, "formation_energy_eV_per_atom": -1.8, "structure_is_from": "the Materials Project"}], "energy_above_that_mixture_meV_per_atom": 33}, "structure": {"cell": {"a": 11.659}, "sites": [["Fr", "8c", 0.25, 0.25, 0.25], ["Na", "4a", 0, 0, 0], ["Ac", "4b", 0.5, 0.5, 0.5], ["Br", "24e", 0.2437, 0, 0]], "relaxed_in": "r²SCAN+rVV10", "before_relaxation": {"source": "a guess, made by putting other elements into another crystal's structure, with its cell estimated from like compounds, by learned potentials and a fit to DFT's volumes", "space_group": "Fm-3m", "cell": {"a": 11.759}, "sites": [["Fr", "8c", 0.25, 0.25, 0.25], ["Na", "4a", 0, 0, 0], ["Ac", "4b", 0.5, 0.5, 0.5], ["Br", "24e", 0.2429, 0, 0]]}}, "notes_on_the_results": {"notes": ["Through its 6 Br, Na shares corners with 6 Ac. Through its 6 Br, Ac shares corners with 6 Na. That count leaves out Fr.", "The formation energy is relative to bcc Fr (a calculated form, as the solid has never been made), bcc Na, fcc Ac and solid Br₂.", "The relaxed crystal is itself among the listed phases, one built by analogy with a form of Cs₂NaPrBr₆.", "Francium and actinium have no stable isotopes, so this crystal is radioactive.", "No moments survive from a start with parallel spins.", "The band gap is direct, at Γ."]}, "run_times": {"relaxation_and_ground_state": ["The learned potential PET-MAD, first guess at the structure, which DFT may not use (10 atoms): 10 s on 4 vCPUs (AMD EPYC).", "r²SCAN+rVV10 single point, 2 runs (10 atoms): 32 s (16 k-points) and 56 s (3×3×3 k-mesh, spin-polarised) on 4 vCPUs (Intel Xeon).", "r²SCAN+rVV10 relaxation (10 atoms, 3×3×3 k-mesh, 7 steps): 2.8 min on 4 vCPUs (Intel Xeon).", "r²SCAN+rVV10 relaxation (10 atoms, 5×5×5 k-mesh, 2 steps): 22 s on 16 vCPUs (Intel Xeon).", "r²SCAN+rVV10 single point with band energies, 2 runs (10 atoms, 3×3×3 k-mesh): 28 s (bands at 2 k-points) and 42 s (bands at 22 k-points) on 4 vCPUs (Intel Xeon).", "r²SCAN+rVV10+SOC single point with band energies (10 atoms, 16 k-points, bands at 6 k-points): 40 s on 16 vCPUs (Intel Xeon).", "Together these used 39 vCPU-minutes."]}}